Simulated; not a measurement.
{"formula": "SrCaN", "space_group": "C2/m", "property": "electric field gradients and quadrupole couplings", "method": {"name": "r²SCAN+rVV10", "program": "dft", "known_error": "In our tests on 74 crystals, 83 quadrupole couplings of various elements lay typically 10% from the measured ones, and within 25% four times in five, though small ones can be far off."}, "notes": ["The gradients are for atoms at rest. Vzz is the tensor's principal value of largest size. A coupling is the size of eQVzz/h, for the isotope's tabulated quadrupole moment Q (Stone, IAEA, INDC(NDS)-0833, 2021)."], "caution": "Some of these results are doubtful; see the notes after them.", "structure": {"cell": {"a": 13.733, "b": 3.704, "c": 6.4, "beta": 102.31}, "sites": [["Sr", "4i", 0.1453, 0, 0.3684], ["Ca", "4i", 0.3396, 0, 0.1246], ["N", "4i", 0.249, 0, 0.7585]], "relaxed_in": "r²SCAN+rVV10", "starting_structure": "a calculated one from the Alexandria database"}, "values": {"sites": {"Sr": {"Vzz_1e21_V_per_m2": 2.36, "asymmetry": 0.65, "isotope": "87Sr", "quadrupole_coupling_size_MHz": 17.4, "highest_NQR_line_MHz": 2.79}, "Ca": {"Vzz_1e21_V_per_m2": 1.58, "asymmetry": 0.64, "isotope": "43Ca", "quadrupole_coupling_size_MHz": 1.56, "highest_NQR_line_MHz": 0.32}, "N": {"Vzz_1e21_V_per_m2": 1.17, "asymmetry": 0.01, "Vzz_axis": "at 62° to its shortest bond (to Ca)", "isotope": "14N", "quadrupole_coupling_size_MHz": 0.58, "highest_NQR_line_MHz": 0.436}}}, "ground_state": {"method": "r²SCAN+rVV10", "program": "dft", "energy_above_hull_meV_per_atom": 5, "magnetic_order": "none"}, "notes_on_the_results": {"notes": ["By Löwdin's projections, N's p orbital along the axis of Vzz holds 1.41 electrons, and the two across it 1.44 each on average. These counts move charge from anions to cations, so they compare only between sites with like neighbours, and to about 0.03 electron. In our tests an imbalance of under 0.2 electron followed the gradient poorly.", "At Sr and Ca, a coarser mesh of k-points may change the gradient by up to a quarter, or by 0.04 × 10²¹ V/m² where it is small."]}, "run_times": {"this_property": ["r²SCAN+rVV10 single point with electric field gradients, 2 runs (6 atoms): 11 s (1,250 k-points) and 23 s (2,880 k-points) on 16 vCPUs (AMD EPYC).", "r²SCAN+rVV10 single point (6 atoms, 588 k-points): 10 s on 16 vCPUs (AMD EPYC).", "Together these used 12 vCPU-minutes."]}}